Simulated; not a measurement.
{"formula": "CoMn2S4", "space_group": "Imma", "property": "magnetic ground state among collinear orders", "method": {"name": "r²SCAN", "program": "dft", "known_error": "On metals of V to Ni other than oxides and halides in our tests, it told rightly whether a magnet has a net moment or is an antiferromagnet in 82 of 96, made strong magnets' net moments 14% too large on average, and gave moments to 13 of 22 that have no magnetic order. Its competing phases and elements may have used any of our builds. Put on one zero, their energies agreed within 0.13 meV per atom in nine of ten, but about one magnetic run in fifty ended in another state."}, "notes": ["The moments are spins alone, and a site's is that within a sphere whose radius is about 0.4 of its atom's shortest bond.", "A label such as Mn1 counts that element's sites, in the structure's order.", "Plain r²SCAN's moments in the antiferromagnetic metals that we tested were about right where the measured ones are large, but 1 to 2 μB too high where those are about 2 μB or less. Plain r²SCAN also gives moments, small or large, to many metals that have no magnetic order.", "Without a U, r²SCAN can turn an insulating sulfide or selenide with moments into a metal, as r²SCAN did GaV₄S₈ in our tests, though most such metals had no gap in HSE06 either."], "caution": "Some of these results are doubtful; see the notes after them.", "structure": {"cell": {"a": 6.93, "b": 6.911, "c": 10.162}, "sites": [["Co", "4c", 0.25, 0.25, 0.25], ["Mn", "4a", 0, 0, 0], ["Mn", "4e", 0, 0.25, 0.6197], ["S", "8h", 0, 0.0301, 0.2467], ["S", "8i", 0.2349, 0.25, 0.0253]], "relaxed_in": "r²SCAN", "starting_structure": "a guess, made by putting other elements into another crystal's structure, and relaxing or resizing it with learned potentials"}, "values": {"magnetic_order": "antiferromagnetic", "kind_of_order_is_decided_in_this_method": true, "net_moment_μB_per_formula_unit": 0.0, "site_moments_μB": {"Mn1": [3.66, -3.66], "Mn2": [3.98, -3.98], "S1": [0.02, -0.02]}, "list_of_orders": [{"order": "the ground state's order (spins opposed in all of the Mn1–Mn1 pairs at 3.50 Å, half of the Mn1–Mn2 pairs at 4.09 Å and half at 4.21 Å)", "energy_meV_per_magnetic_atom": -34}, {"order": "spins opposed in none of the Mn1–Mn1 pairs at 3.50 Å, half of the Mn1–Mn2 pairs at 4.09 Å and half at 4.21 Å", "energy_meV_per_magnetic_atom": -25}, {"order": "spins opposed in none of the Mn1–Mn1 pairs at 3.50 Å, all of the Co–Mn1 pairs at 3.54 Å, all of the Mn1–Mn2 pairs at 4.09 Å and all at 4.21 Å (0.3 μB on Co)", "energy_meV_per_magnetic_atom": -20}, {"order": "parallel spins (0.4 μB on Co)", "energy_meV_per_magnetic_atom": 0}]}, "ground_state": {"method": "r²SCAN", "program": "dft", "energy_above_hull_meV_per_atom": 57}, "notes_on_the_results": {"notes": ["By their coarse meshes of k-points, the list's energies can be several meV off.", "Another structure of this formula, one from Alexandria in space group Fd-3m, lies 53 meV per atom below the crystal.", "Spins are opposed in all of the Mn1–Mn1 pairs at 3.46 Å and in half of the Mn1–Mn2 pairs at 4.06 Å. The spins form (110) layers 1.2 Å apart, two up and two down.", "This is the lowest state found from 26 collinear starts. The list's distances and energies, per Mn, are from rougher runs with fewer k-points, on the structure relaxed from parallel spins. With the two compared states relaxed and with the full k-points, this state lies 43 meV per Mn below parallel spins. The list leaves out further states, from −20 up.", "In its magnetic order, a distortion shifts atoms by up to 0.01 Å, which is averaged out in the structure that is given."]}}